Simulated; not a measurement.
{"formula": "C5H9N3", "space_group": "P2_12_12_1", "property": "effective masses", "method": {"name": "r²SCAN+rVV10 without spin–orbit coupling or phonons, as the bare bands' conductivity masses, averaged over each edge's carriers at 300 K", "program": "The DFT code and BoltzTraP2 26.3.1"}, "notes": ["A carrier's mass is the harmonic mean over directions.", "The distance to the next band is the least at one k-point, among the states within 0.1 eV of the edge.", "A density-of-states mass gives the effective density of states at 300 K, and can lie under the conductivity mass where a band isn't parabolic.", "Coordinates of k are in the reciprocal axes of the conventional cell.", "The remaining notes are on the crystal's structure and ground state.", "In a crystal of molecules, the gap in r²SCAN+rVV10 was typically 35 to 45% narrower than by G₀W₀ in our tests."], "caution": "The crystal's structure or ground state is in some doubt; see the notes after the results.", "structure": {"cell": {"a": 5.705, "b": 8.382, "c": 11.3}, "sites": [["C", "4a", 0.0005, 0.4349, 0.0734], ["C", "4a", 0.1298, 0.9761, 0.6366], ["C", "4a", 0.1787, 0.812, 0.4013], ["C", "4a", 0.1946, 0.4114, 0.5801], ["C", "4a", 0.2188, 0.6006, 0.9666], ["H", "4a", 0.0915, 0.0646, 0.7041], ["H", "4a", 0.0405, 0.3546, 0.6163], ["H", "4a", 0.0656, 0.249, 0.3844], ["H", "4a", 0.1507, 0.7621, 0.3133], ["H", "4a", 0.1014, 0.8573, 0.6737], ["H", "4a", 0.1431, 0.1396, 0.9061], ["H", "4a", 0.1671, 0.7147, 0.4655], ["H", "4a", 0.1869, 0.0127, 0.1102], ["H", "4a", 0.2002, 0.3772, 0.2919], ["N", "4a", 0.0213, 0.505, 0.9643], ["N", "4a", 0.1673, 0.4846, 0.145], ["N", "4a", 0.2147, 0.3115, 0.369]], "relaxed_in": "r²SCAN+rVV10", "starting_structure": "a measured one from the Crystallography Open Database"}, "values": {"electron_mass_mₑ": 6.5, "electron_masses_by_direction_mₑ": {"along a": 4.8, "along b": 5.2, "along c": 17}, "electron_density_of_states_mass_mₑ": 10, "effective_density_of_conduction_states_at_300_K_per_cm3": 8.3e+20, "conduction_bottom_at": "near k = (0.42, 0, 0.39)", "distance_to_the_next_conduction_band_eV": 0.0, "hole_mass_mₑ": 5.0, "hole_masses_by_direction_mₑ": {"along a": 3.3, "along c": 6.4, "along b": 7.0}, "hole_density_of_states_mass_mₑ": 4.2, "effective_density_of_valence_states_at_300_K_per_cm3": 2.2e+20, "valence_top_at": "Γ", "distance_to_the_next_valence_band_eV": 0.0}, "ground_state": {"method": "r²SCAN+rVV10", "program": "dft", "energy_above_hull_meV_per_atom": 137, "magnetic_order": "none"}, "notes_on_the_results": {"notes": ["Two bands meet at the conduction bottom, to within 5 meV.", "The remaining notes are on the crystal's structure and ground state.", "Its volume ends 6% smaller than in the measured structure from which it began. The calculation leaves out thermal and zero-point expansion.", "Learned potentials relaxed some other structures of this formula and put them higher, and DFT didn't calculate them, so one may still be lower."], "on_the_method": {"known_error": "We have no test on crystals of molecules or on bands as narrow as its electrons' and holes', whose masses depend strongly on the functional, and whose real carriers often hop as small polarons."}}, "run_times": {"this_property": ["r²SCAN+rVV10 single point with band energies, 6 runs (68 atoms, 16 k-points): from 9 s (bands at 26 k-points) to 2.4 min (bands at 320 k-points) on 16 vCPUs, summing to 7.5 min.", "BoltzTraP2, band interpolation and Boltzmann transport (68 atoms, 9 bands, 279 irreducible k-points): 4 s on 4 vCPUs (Intel Xeon).", "Together these used 2.0 vCPU-hours."]}}